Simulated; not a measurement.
{"formula": "Ti9Co2Ru18B8", "space_group": "P4/mbm", "property": "relaxed structure and formation energy", "method": {"name": "r²SCAN", "program": "dft", "known_error": "On magnetic metals in our tests, it missed measured formation enthalpies by 0.08 eV per atom and volumes by 2% on average. Its competing phases and elements may have used any of our builds. Put on one zero, their energies agreed within 0.13 meV per atom in nine of ten, but about one magnetic run in fifty ended in another state."}, "notes": ["A learned potential took the relaxation's first steps, and DFT finished it. No distortion of lower symmetry was looked for, except any that an order of spins or orbitals brings, so the crystal may be unstable against one.", "The hull is built from a list of measured and predicted phases of these elements, in the same method. Most of those were relaxed by a learned potential and then loosely by DFT, which in a few left the potential's cell as it was.", "In our tests the cohesive energies of 22 transition metals missed by 0.4 eV per atom on average, and a compound carries its elements' errors in proportion.", "The states at the Fermi level are averaged over about 0.1 eV.", "A label such as Ti1 counts that element's sites, in the structure's order.", "Our list of phases has no other structure of this formula, so none was compared.", "r²SCAN puts the magnetic metals Cr, Fe and Co too low in energy beside many of their compounds, so one that has been made can seem unstable, most of all where that element is among its competing phases. In our tests, the formation energies of CoSb, Co₂P, Zr₂Co, HfCo₂, FeGe, FeSi and Cr₃Si lay about 0.1 to 0.2 eV per atom above measured ones, but those of Pt's alloys with Cr or Fe (CrPt₃, FePt, FePt₃ and Fe₃Pt) lay about as far below.", "r²SCAN can give a metal moments that are too large, or that the real one lacks, and can choose the wrong order."], "structure": {"cell": {"a": 17.491, "c": 2.981}, "sites": [["Ti", "2a", 0, 0, 0], ["Ti", "4g", 0.1714, 0.6714, 0], ["Ti", "4g", 0.3018, 0.8018, 0], ["Ti", "8i", 0.0353, 0.812, 0], ["Co", "4g", 0.0473, 0.5473, 0], ["Ru", "4h", 0.4187, 0.9187, 0.5], ["Ru", "8j", 0.0516, 0.669, 0.5], ["Ru", "8j", 0.069, 0.0985, 0.5], ["Ru", "8j", 0.0813, 0.2552, 0.5], ["Ru", "8j", 0.1679, 0.7892, 0.5], ["B", "8i", 0.0371, 0.3353, 0], ["B", "8i", 0.1211, 0.1697, 0]], "relaxed_in": "r²SCAN", "before_relaxation": {"source": "a calculated one from the Materials Project", "space_group": "P4/mbm", "cell": {"a": 17.61, "c": 2.992}, "sites": [["Ti", "2a", 0, 0, 0], ["Ti", "4g", 0.1719, 0.6719, 0], ["Ti", "4g", 0.3037, 0.8037, 0], ["Ti", "8i", 0.0349, 0.8142, 0], ["Co", "4g", 0.0489, 0.5489, 0], ["Ru", "4h", 0.4187, 0.9187, 0.5], ["Ru", "8j", 0.0513, 0.6678, 0.5], ["Ru", "8j", 0.0697, 0.0978, 0.5], ["Ru", "8j", 0.0807, 0.2548, 0.5], ["Ru", "8j", 0.1679, 0.7889, 0.5], ["B", "8i", 0.0373, 0.3366, 0], ["B", "8i", 0.1212, 0.17, 0]]}}, "values": {"formation_energy_eV_per_atom": -0.58, "energy_above_hull_meV_per_atom": 24, "cohesive_energy_eV_per_atom": 6.38, "band_gap_eV": 0.0, "states_at_fermi_level_per_eV_per_atom": 0.34, "unenhanced_sommerfeld_coefficient_mJ_per_K2_per_mol_of_atoms": 0.81, "density_g_per_cm3": 8.94, "volume_Å3_per_atom": 12.32, "magnetic_order": "ferromagnetic", "kind_of_order_is_decided_in_this_method": true, "net_moment_μB_per_formula_unit": 6.46, "dimensions_of_bonding": 3, "is_polar": false, "nearest_neighbours_Å": {"Ru–B": 2.15, "Co–Co": 2.34, "Ti–Ru": 2.54, "Ti–B": 2.63}, "neighbours": {"Ti1": "8 Ru at 2.58 Å and 6 Ti (2 at 2.98 and 4 at 3.35 Å)", "Ti2": "8 Ru (4 at 2.54 and 4 at 2.57 Å), 5 Ti (2 at 2.98, 1 at 3.22 and 2 at 3.42 Å) and 1 Co at 3.07 Å", "Ti3": "10 Ru (4 at 2.66, 4 at 2.78 and 2 at 3.25 Å), 4 B (2 at 2.67 and 2 at 2.88 Å) and 3 Ti (2 at 2.98 and 1 at 3.22 Å)", "Ti4": "3 B (1 at 2.63, 1 at 2.75 and 1 at 2.87 Å), 10 Ru (6 at 2.79, 2 at 2.83 and 2 at 2.93 Å) and 4 Ti (2 at 2.98, 1 at 3.35 and 1 at 3.42 Å)", "Co": "3 Co (1 at 2.34 and 2 at 2.98 Å), 2 B at 2.53 Å, 8 Ru (4 at 2.60 and 4 at 2.76 Å) and 1 Ti at 3.07 Å", "Ru1": "4 B at 2.22 Å, 4 Co at 2.76 Å, 6 Ru (2 at 2.78, 2 at 2.86 and 2 at 2.98 Å) and 2 Ti at 3.25 Å", "Ru2": "2 B at 2.15 Å (88° apart), 4 Ti (2 at 2.57 and 2 at 2.93 Å), 2 Co at 2.60 Å and 6 Ru at 2.68 to 2.98 Å", "Ru3 and Ru5": "2 B at 2.15 to 2.16 Å (87 to 88° apart), 6 Ti at 2.54 to 2.83 Å and 6 Ru at 2.73 to 3.00 Å", "Ru4": "4 B (2 at 2.19 and 2 at 2.22 Å), 4 Ti (2 at 2.66 and 2 at 2.79 Å) and 6 Ru at 2.68 to 2.98 Å", "B1": "6 Ru (2 at 2.15, 2 at 2.19 and 2 at 2.22 Å), 1 Co at 2.53 Å and 2 Ti at 2.87 and 2.88 Å", "B2": "6 Ru (2 at 2.15, 2 at 2.16 and 2 at 2.22 Å) and 3 Ti (1 at 2.63, 1 at 2.67 and 1 at 2.75 Å)"}, "lowest_mixture_of_other_formulas": [{"formula": "Ti11Ru18B8", "space_group": "P4/mbm", "share_of_atoms": 0.714, "formation_energy_eV_per_atom": -0.702, "structure_is_by_analogy": true}, {"formula": "Ru", "share_of_atoms": 0.139}, {"formula": "TiB2", "space_group": "P6/mmm", "share_of_atoms": 0.093, "formation_energy_eV_per_atom": -1.115, "structure_is_from": "the Materials Project"}, {"formula": "Co", "share_of_atoms": 0.054}], "energy_above_that_mixture_meV_per_atom": 24}, "notes_on_the_results": {"notes": ["The formation energy is relative to ω-Ti (lower in r²SCAN than its usual form), ferromagnetic fcc Co (lower in r²SCAN than its usual form), hcp Ru and α-rhombohedral B.", "The relaxed crystal is itself among the listed phases, one from the Materials Project, and the Materials Project or the COD lists a sample in its space group."]}, "run_times": {"relaxation_and_ground_state": ["The learned potential PET-OMat, first guess at the structure, which DFT may not use (74 atoms): 12 s on 4 vCPUs (AMD EPYC).", "r²SCAN single point, 16 runs: from 34 s (74 atoms, 32 k-points, light settings) to 6.4 min (148 atoms, 48 k-points, spin-polarised) on 16 vCPUs, summing to 48 min.", "r²SCAN relaxation (74 atoms, 56 k-points, spin-polarised, 5 steps): 4.1 min on 16 vCPUs (Intel Xeon).", "r²SCAN single point with band energies (74 atoms, 96 k-points, bands at 60 k-points, spin-polarised): 3.6 min on 16 vCPUs (AMD EPYC).", "Together these used 15 vCPU-hours."]}}